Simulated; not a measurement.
{"material": "amorphous Nd₀.₉La₀.₁O₁.₅ on 4H-SiC", "family": "amorphous insulators on GaN and silicon carbide", "design": {"channel": "4H-SiC", "host": "Nd", "guest": "La", "share": 0.1, "nitrogen": 0}, "what": "band alignment of amorphous Nd₀.₉La₀.₁O₁.₅ on 4H-SiC(0001)", "method": "The line-up is the mean of 3 stacks in r²SCAN, and the insulator's edges are the median of 3 vibrating cells in dielectric-dependent PBE0. All were quenched with the learned potential PET-MAD. The channel's edges are HSE06's, with spin–orbit coupling. The code is our DFT code, but for the channel's lattice and spin–orbit shift and the permittivity, which are VASP's. The interfaces are abrupt, with no interlayer. A stack has a gap if r²SCAN gives it over 0.3 eV at its one k-point. The others are averaged in, and the barriers are unsound if they are the majority. VASP is version 6.6.1, in our patched build r9 for the channel, and its unpatched build for the permittivity. Stacks and cells of the glass are tested by their structures, with limits of our own, and those that fail are left out of the means. A stack fails if no chain of bonds leads through its insulator, if it holds a molecule of N₂, or if it partly crystallised. A cell of the glass fails for either of the last two reasons, and also counts as partly crystallised if neighbouring cations' bond-order vectors q₆ overlap by over 0.5 on average. One with a bond between two anions is also run in r²SCAN on 2×2×2 k-points, and fails unless it has a gap of at least 0.5 eV there. Any that fail several tests are counted under only one. The method's own check against measurements was made without these tests. The optical permittivity is from r²SCAN in VASP.", "check_against_measurements": {"summary": "Barriers for holes were compared with 18 photoemission values from three groups, mostly of simple oxides on GaN. A change of insulator within one group's values was 0.63 eV off, against 1.03 eV for predicting no change, but among the metal oxides alone it was hardly better than predicting no change. Barriers for electrons failed the same check (1.6 eV off, no better than no change), and oxynitrides, the interface's own dipole and the other properties are unchecked.", "properties": {"barrier for holes": {"bar": "missed, with an error in a change of 0.63 eV, where 0.5 was allowed and predicting no change gives 1.03", "least_change_taken_as_resolved": "0.65 eV"}}, "failed": {"barrier for electrons": "an error in a change of 1.63 eV, against a bar of 0.50 and 1.60 for predicting no change"}}, "known_limit": "Against 12 measured cases on GaN and SiC, ten of this method's conduction edges were within about 0.8 eV, as often high as low. MgO's was about 3 eV too low, and that of an oxide of Al and Ti 1.5 eV too high. So a change in the barrier for electrons between insulators was no better than predicting none. Where our DFT code holds a lanthanide's 4f shell in the core, it uses pslibrary's PAW files with an added f projector. That projector was set by agreement with VASP, so a repeat in VASP isn't wholly independent.", "caveats": ["The learned potential treated Nd as La. DFT has Nd with its 4f shell in the core, so the edges leave out any 4f levels.", "By our own rule, a cell is partly crystallised if its cations' strongest Bragg peak is over half a perfect crystal's. Glassy ones have 0.15 to 0.4 of it, and some lie between.", "The hybrid's gaps of these glasses can miss those of real films by about 2 eV either way. Silica's is 9.9 eV against a measured 8.9 (Afanas'ev and Stesmans, 2000), and MgO's barriers on GaN are 2.3 eV for holes and 0.1 for electrons, against a measured 1.2 and 2.8 (Supardan and colleagues, 2019)."], "percent_of_stacks_with_a_gap": null, "channel_gap_ev": 3.137, "values": {"electron_barrier_ev": null, "hole_barrier_ev": null, "insulator_gap_ev": 4.869, "density_g_cm3": 6.555, "optical_permittivity": 4.195}, "standard_errors_of_sampling": {"electron_barrier_ev": null, "hole_barrier_ev": null, "insulator_gap_ev": 0.076, "density_g_cm3": 0.046, "optical_permittivity": 0.024}, "tests_of_the_structures": {"stacks": {"calculated": 10, "passed": 3, "partly_crystallised": 7}, "cells_of_the_glass": {"calculated": 6, "passed": 3, "partly_crystallised": 3}}, "definitions": "The barrier for holes is the channel's valence edge less the insulator's, and that for electrons is the insulator's conduction edge less the channel's. By our own rule, the glass's valence edge passes over one filled level for every 20 anions, which in oxides usually puts it 0.2 to 0.7 eV under the highest, and with nitrogen can put it further. Its conduction edge passes over up to as many empty levels that are spread over fewer than ten atoms.", "notes_on_the_results": {"why_null": "Values of percent_of_stacks_with_a_gap, electron_barrier_ev and hole_barrier_ev that aren't known to be sound are left out."}, "run_times": ["r²SCAN and HSE06 on the channel's crystal in our DFT code (8 atoms): 8 s on 16 vCPUs (Intel Xeon).", "melt, quench and vibrations of the glass with PET-MAD, 6 runs (95 atoms): 1,257 to 1,837 s each on 4 vCPUs (AMD EPYC).", "r²SCAN relaxation of the glass in our DFT code, 6 runs (95 atoms): 198 to 1,116 s each on 16 vCPUs (Intel Xeon).", "levels of the glass in our DFT code, once with HSE06 and twice with dielectric-dependent PBE0, 6 runs (95 atoms): 333 to 996 s each on 16 vCPUs (AMD EPYC, Intel Xeon).", "melt and quench of the insulator on the channel with PET-MAD, 10 runs (265 atoms): 1,030 to 1,501 s each on 16 vCPUs (AMD EPYC).", "r²SCAN relaxation of the stack in our DFT code, 10 runs (361 atoms): 321 to 881 s each on 16 vCPUs (Intel Xeon)."]}